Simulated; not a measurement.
{"formula": "Fe2RhI8", "space_group": "Cm", "property": "electric field gradients and quadrupole couplings", "method": {"name": "r²SCAN+U+rVV10 (U = 2.5 eV on Fe)", "program": "dft", "known_error": "In our tests on 74 crystals, none a known magnet or with a U, 83 quadrupole couplings lay typically 10% from the measured ones, but small ones can be far off, and in four salts with nearly degenerate d orbitals Fe's Mössbauer splittings were mostly 1.6 to 3 times too large."}, "notes": ["The gradients are for atoms at rest. Vzz is the tensor's principal value of largest size. A coupling is the size of eQVzz/h, for the isotope's tabulated quadrupole moment Q (Stone, IAEA, INDC(NDS)-0833, 2021). A site's number counts its element's sites in the structure's order.", "Spin–orbit coupling is left out, which can move the gradients at and beside I. In our tests it moved some heavy elements' by next to nothing, and Bi's in Bi₂Se₃ by over half.", "The gradients are those of the magnetic state, whose order, uneven filling of the orbitals or slight distortion can give a site a gradient or an asymmetry that the structure's symmetry forbids. Where it makes a site's atoms differ, the largest is given. An NQR line leaves out the hyperfine field of that order, which would split it.", "The remaining notes are on the crystal's structure and ground state.", "In our tests on five chlorides and bromides, the gap in r²SCAN with a U was up to 1.5 eV too narrow.", "With spin–orbit coupling a gap in r²SCAN+U+rVV10 is usually too narrow, so it needn't be nearer the real one than the gap without.", "r²SCAN+U+rVV10 can choose the wrong magnetic order, or give one to a crystal that really has none.", "With a U, an order of the d orbitals can distort a crystal far more than it really does."], "caution": "Some of these results are doubtful; see the notes after them.", "structure": {"cell": {"a": 14.37, "b": 8.217, "c": 6.769, "beta": 90.16}, "sites": [["Fe", "2a", 0, 0, 0], ["Fe", "2a", 0.327, 0, 0.8354], ["Rh", "2a", 0.1576, 0, 0.415], ["I", "2a", 0.3214, 0, 0.2244], ["I", "2a", 0.4995, 0, 0.7421], ["I", "2a", 0.8302, 0, 0.0853], ["I", "2a", 0.9947, 0, 0.6161], ["I", "4b", 0.0874, 0.2353, 0.1767], ["I", "4b", 0.2297, 0.2314, 0.6487]], "relaxed_in": "r²SCAN+U+rVV10 (U = 2.5 eV on Fe)", "starting_structure": "a calculated one from the Alexandria database"}, "values": {"sites": {"Fe1": {"Vzz_1e21_V_per_m2": 3.01, "asymmetry": 0.84}, "Fe2": {"Vzz_1e21_V_per_m2": 16.2, "asymmetry": 0.74}, "Rh": {"Vzz_1e21_V_per_m2": -0.26, "asymmetry": 0.84}, "I1": {"Vzz_1e21_V_per_m2": 58.5, "asymmetry": 0.64, "Vzz_axis": "towards a neighbouring Rh", "isotope": "127I", "quadrupole_coupling_size_MHz": 974, "highest_NQR_line_MHz": 273}, "I2": {"Vzz_1e21_V_per_m2": 24.3, "asymmetry": 0.46, "Vzz_axis": "towards a neighbouring Fe", "isotope": "127I", "quadrupole_coupling_size_MHz": 404, "highest_NQR_line_MHz": 117}, "I3": {"Vzz_1e21_V_per_m2": 29.0, "asymmetry": 0.14, "Vzz_axis": "towards a neighbouring Fe", "isotope": "127I", "quadrupole_coupling_size_MHz": 483, "highest_NQR_line_MHz": 144}, "I4": {"Vzz_1e21_V_per_m2": 45.5, "asymmetry": 0.98, "isotope": "127I", "quadrupole_coupling_size_MHz": 758, "highest_NQR_line_MHz": 201}, "I5": {"Vzz_1e21_V_per_m2": -44.7, "asymmetry": 0.52, "Vzz_axis": "at 90° to its shortest bond (to Fe)", "isotope": "127I", "quadrupole_coupling_size_MHz": 744, "highest_NQR_line_MHz": 213}, "I6": {"Vzz_1e21_V_per_m2": 55.7, "asymmetry": 0.74, "Vzz_axis": "towards a neighbouring Rh", "isotope": "127I", "quadrupole_coupling_size_MHz": 927, "highest_NQR_line_MHz": 256}}}, "ground_state": {"method": "r²SCAN+U+rVV10", "program": "dft", "energy_above_hull_meV_per_atom": 102, "magnetic_order": "antiferromagnetic"}, "notes_on_the_results": {"notes": ["By Löwdin's projections, I1's p orbital along the axis of Vzz holds 1.50 electrons, and the two across it 1.89 each on average; I4's p orbital along the axis of Vzz holds 1.55 electrons, and the two across it 1.83 each on average; I6's p orbital along the axis of Vzz holds 1.50 electrons, and the two across it 1.88 each on average. These counts move charge from anions to cations, so they compare only between sites with like neighbours, and to about 0.03 electron. In our tests such counts followed large changes of a gradient, but not always those of about 10%.", "Where the asymmetry is near 1, Vzz's sign and axis say little.", "The remaining notes are on the crystal's structure and ground state.", "The crystal's relaxation began in space group C2/m with 11 atoms in the primitive cell, and didn't keep that symmetry.", "The electrons with a U may settle in several states, and this is the lowest that a search found in this cell.", "The ground state's band edges weren't searched for again with spin–orbit coupling, so its gap with that may be too wide."]}, "run_times": {"this_property": ["r²SCAN+U+rVV10 single point with electric field gradients (22 atoms, 48 k-points, spin-polarised): 2.8 min on 16 vCPUs (Intel Xeon).", "r²SCAN+U+rVV10 single point (22 atoms, 48 k-points, spin-polarised): 4.1 min on 16 vCPUs (Intel Xeon).", "Together these used 1.8 vCPU-hours."]}}